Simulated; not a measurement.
{"property": "capture of carriers at a defect's level", "host": "silicon", "formula": "Si", "space_group": "Fd-3m", "defect": "Ir on a site of Si", "symbol": "Ir_Si", "level": "(0/-1)", "series": ["Capture at the levels of Ir_Si in silicon", "Capture at the (0/-1) level of Ir_Si in silicon, alone and with a neighbouring defect", "Capture at the (0/-1) level of defects on a site of Si in silicon", "Capture at the (0/-1) level of Ir on a group-IV site, in several hosts"], "method": "Every value is calculated by DFT, and not measured, in our plane-wave PAW DFT code. Each is under its method's name: the screened hybrid HSE06; DD-r²SCAN, which is r²SCAN with a share of 1/ε∞ = 0.089 of unscreened exact exchange; the middle-range hybrid HISS; or plain r²SCAN, whose gap is too narrow. The cell has 216 sites, on r²SCAN's lattice, with a shifted 2×2×2 k-mesh and smooth cutoffs centred on 330 eV (HSE06 and HISS) and 570 eV (DD-r²SCAN and r²SCAN). Each charge's start came from a search of many sites, shapes and spins in r²SCAN and HSE06. HSE06 relaxed those starts. To find two states that a downhill path joins, one charge's structure is then given the other charge and relaxed. Each method relaxed both states at those spins, and followed each along the line through the minima, with closed shells kept unpolarised. Lower electronic states were searched for at both minima's structures, and not at the other points. The points take a looser SCF tolerance than the default, which moved a test's energy by under 0.2 meV. Where the carrier leaves its orbital on the defect, the difference of the two curves is extended as a straight line. Levels have Kumagai and Oba's correction (Phys. Rev. B 89, 195205), and count from that method's own band edges. Cross-sections follow Alkauskas, Yan and Van de Walle (Phys. Rev. B 90, 075202), on each method's anharmonic curves. All take HSE06's electron–phonon coupling with the bands within 26 meV of the edge, uncorrected for the cell's charge, and a point charge's Sommerfeld factor at HSE06's harmonic mean mass. That analysis is by our own code. There is no spin–orbit coupling, dispersion term, vibrational entropy or narrowing of the gap by vibrations.", "lab_check": {"result": "This kind missed most of the marks that were set before it was compared with measurements. Only its levels passed. The figures are HSE06's, mostly for Si, Ge and GaN, and no gate oxide or silicon nitride was checked.", "levels": "Passed in HSE06 and DD-r²SCAN, and missed in the other two. 55 of 57 were found, and missed by 0.13 eV on average (10% of the gap), and by up to 0.67. DD-r²SCAN's missed by 0.13, HISS's by 0.18 and r²SCAN's by 0.28. Differences within a host missed by 0.14 eV, which is 90% of their mean size, though those over 0.2 eV had the right sign in 93% of pairs. The only three in oxides (Ga₂O₃ and ZnO) were all about 0.4 eV too shallow (34 to 71% of their depth). HSE06's gaps of GaN and AlN are 8% too narrow, and the other hybrids' 5 to 16% too wide. Oxides' gaps may be further off.", "relaxation_energies": "Missed. 20 were too large by 0.17 eV on average (53% of the measured mean), as an offset and not a factor, and the other hybrids' were larger still. In GaN about 0.07 eV of that comes from how the measured ones are defined. Changes within a host were good to 28%, and those over 0.1 eV had the right sign in 96% of pairs. Ten phonon energies were 37% too low, largely as they leave out the ions beyond the cell.", "light": "Missed. All 16 energies were too low, by 0.45 eV on average (17%; DD-r²SCAN's missed by 12% and HISS's by 11%) and by up to 1.3 in ZnO, though changes over 0.2 eV within a host all had the right sign. Ten widths in GaN were within 11% on average, but their order was unreliable.", "cross_sections": "Missed badly. 30 of 44 got a value. The 16 that release under three times their relaxation energy were off by a median factor of 10, and by up to 10⁵. The other 14 were off by a median factor of about 6,000, and by up to 10¹⁰ or more, nearly all too low, as were all 7 at attractive centres.", "barriers": "Missed. The cross-sections' own had a value for only 11, which missed by 0.02 eV on average, or as much as their size. Of the 16 classical barriers on the curves, 8 were under 0.1 eV, and the rest were 0.12 to 2.3 eV. So a high barrier or a small cross-section here doesn't show that the real capture is slow."}, "known_error": "A random sample, of 69 levels of 25 defects, was repeated in HSE06 in a cell about twice as large, at one k-point. In gaps over 2 eV the levels moved by 0.3% of the gap on average, the relaxation energies by 1.5% of their mean and the barriers by 5% of theirs. In narrower gaps those were 1.3%, 7% and 27%, the last mostly in a few cases. Cross-sections typically moved under twofold, but at worst by over 10⁵ (in Ge). By the later, fuller set of those repeats, about one in nine distances between the minima, and one in seven Huang–Rhys factors, moved by 10% or more. Searching 26 crossings in all coordinates changed their barriers by about 20% of their mean, and lowered 5 by over 0.1 eV. In a small cell, VASP's HSE06 repeated 172 sums of the two relaxation energies to 0.3% of their mean in the wider gaps, and to 0.5% in the narrower. In one more it ended in another electronic state, and was 55% higher. A barrier that rests on an extended curve is rough. Searching 47 defects again, with three times the random moves, found a state that was over 0.1 eV lower at 5 of their 154 stable charges (3%), all in oxides.", "definitions": "Q is the mass-weighted distance along the straight line from the higher charge's minimum (x = 0) to the lower's (x = 1). A charge's relaxation energy is its energy at the other's structure above its own minimum. Its phonon energy is from the cell's curvature along Q about that minimum, and its Huang–Rhys factor counts the phonons in its relaxation. A barrier on the curves is the least classical energy at which the two states meet, with the carrier at its band's edge. Tunnelling or a crossing off the line can make a real activation energy far lower, and a repulsive centre's field adds to it. Marcus's is (released − λ)²/4λ, for the mean relaxation energy λ, where the two are within twofold. A capture is inverted if it releases more than the final charge's relaxation energy. Light's energies are vertical ones, between the level and that band's edge. They're given where they lie in the gap and both charges keep the carrier on the defect, and don't show that it glows. A width is at half height, for a Gaussian. It takes one vibration along the line for all those in the cell, and so is narrower than they would give wherever soft and stiff ones both take part. A cross-section is for direct capture by many phonons alone, into one final structure, and is the coefficient over √(3kT/m), with the density-of-states mass. It leaves out capture through excited or hydrogen-like states, other vibrations, Auger capture and light, so a real one can be far larger. The carrier is taken to be in its band, though many oxides trap holes by themselves. A host's atom between the sites, with an empty site beside it, has sometimes just swung aside by about 1 Å, with its bonds whole. A small v is a vacancy.", "notes_with_values_in_HSE06_unless_they_name_another_method": ["Some of these results are doubtful; see the notes after them."], "band_gap_eV": {"HSE06": 1.14, "DD-r²SCAN": 1.15, "HISS": 1.42, "r²SCAN": 0.77}, "level_above_valence_band_eV": {"HSE06": 0.93, "DD-r²SCAN": 0.96, "HISS": 1.12, "r²SCAN": 0.78}, "distance_between_the_minima_u½Å": {"HSE06": 2.17, "DD-r²SCAN": 2.12, "HISS": 2.15, "r²SCAN": 2.09}, "longest_move_of_an_atom_Å": {"HSE06": 0.11, "DD-r²SCAN": 0.11, "HISS": 0.11, "r²SCAN": 0.11}, "states": [{"charge": 0, "net_spin_μB": 1, "structure_in_HSE06": "One Ir lies on a 4-fold site of Si, with 4 Si at 2.31 to 2.34 Å.", "relaxation_energy_eV": {"HSE06": 0.15, "DD-r²SCAN": 0.14, "HISS": 0.16, "r²SCAN": 0.13}, "phonon_energy_meV": {"HSE06": 17, "DD-r²SCAN": 17, "HISS": 18, "r²SCAN": 16}, "Huang_Rhys_factor": {"HSE06": 8.8, "DD-r²SCAN": 8.5, "HISS": 9.3, "r²SCAN": 8.2}}, {"charge": -1, "net_spin_μB": 0, "structure_in_HSE06": "One Ir lies on a 4-fold site of Si, with 4 Si at 2.29 to 2.34 Å.", "relaxation_energy_eV": {"HSE06": 0.16, "DD-r²SCAN": 0.15, "HISS": 0.18, "r²SCAN": 0.12}, "phonon_energy_meV": {"HSE06": 17, "DD-r²SCAN": 18, "HISS": 19, "r²SCAN": 16}, "Huang_Rhys_factor": {"HSE06": 9.3, "DD-r²SCAN": 8.8, "HISS": 9.7, "r²SCAN": 7.1}}], "electron_capture": {"reaction": "Ir_Si(0) + e⁻ → Ir_Si(-1)", "centre": "neutral", "energy_released_eV": {"HSE06": 0.21, "DD-r²SCAN": 0.19, "HISS": 0.3, "r²SCAN": 0.0}, "barrier_rests_on_an_extended_curve_in": "HSE06, DD-r²SCAN and HISS", "barrier_on_the_curves_eV": {"HSE06": 0.0, "DD-r²SCAN": 0.0, "HISS": 0.02, "r²SCAN": 0.03}, "Marcus's_barrier_eV": {"HSE06": 0.0, "DD-r²SCAN": 0.0, "HISS": 0.02, "r²SCAN": 0.03}, "emitted_light_eV": {"HISS": 0.12}, "absorbed_light_that_frees_the_carrier_eV": {"HSE06": 0.35, "DD-r²SCAN": 0.33, "HISS": 0.47, "r²SCAN": 0.12}, "direct_multiphonon_cross_section_at_300_K_cm²": {"HSE06": 3.9e-15, "DD-r²SCAN": 3.9e-15, "HISS": 2.6e-15, "r²SCAN": 2.5e-16}, "its_range_among_the_hybrids_in_decades": 0.2, "in_HSE06": {"coupling_eV_per_u½Å": 0.0092, "coupling_taken_at": "Ir_Si(-1)", "Sommerfeld_factor_at_300_K": 1.0, "coefficient_at_300_K_cm³_per_s": 8.1e-08, "cross_section_cm²": {"150 K": 6.6e-15, "450 K": 2.8e-15}, "its_activation_energy_near_300_K_eV": -0.02}}, "hole_capture": {"reaction": "Ir_Si(-1) + h⁺ → Ir_Si(0)", "centre": "attractive", "energy_released_eV": {"HSE06": 0.93, "DD-r²SCAN": 0.96, "HISS": 1.12, "r²SCAN": 0.78}, "barrier_rests_on_an_extended_curve_in": "r²SCAN", "barrier_on_the_curves_eV": {"HSE06": "not found, as too few points count", "DD-r²SCAN": "not found, as too few points count", "HISS": "over 2.5", "r²SCAN": 2.12}, "Marcus's_barrier_eV": {"HSE06": 0.98, "DD-r²SCAN": 1.1, "HISS": 1.3, "r²SCAN": 0.88}, "emitted_light_eV": {"HSE06": 0.79, "DD-r²SCAN": 0.82, "HISS": 0.95, "r²SCAN": 0.65}, "its_width_at_0_K_eV": {"HSE06": 0.11, "DD-r²SCAN": 0.11, "HISS": 0.12, "r²SCAN": 0.1}, "absorbed_light_that_frees_the_carrier_eV": {"HSE06": 1.1, "DD-r²SCAN": 1.11, "HISS": 1.3}, "doubts_on_the_cross_section": "An attractive centre often captures much faster through its hydrogen-like states.", "direct_multiphonon_cross_section_at_300_K_cm²": {"HISS": "under 1e-24", "r²SCAN": "under 1e-24"}, "in_HSE06": {"coupling_eV_per_u½Å": 0.016, "coupling_taken_at": "Ir_Si(0)", "Sommerfeld_factor_at_300_K": 6.9}}, "agreement_between_methods": {"the_level_lies": {"in the gap's upper half": "HSE06, DD-r²SCAN and HISS", "outside the gap": "r²SCAN"}, "the_lower_barrier_on_the_curves_is": {"the electron's": "HISS and r²SCAN"}, "the_electron's_capture_is": {"inverted": "HSE06, DD-r²SCAN and HISS", "not inverted": "r²SCAN"}, "the_hole's_capture_is": {"inverted": "HSE06, DD-r²SCAN, HISS and r²SCAN"}, "range_of_λ_among_the_hybrids_as_percent_of_its_mean": 15}, "atoms_in_HSE06": {"orbital_that_takes_the_carrier": "By Löwdin's projections at x = 0.5 and one k-point, which can make like atoms differ, it has 28% on Si4 (mostly p) and 18% on Ir1 (mostly d), and 7% on the half of the atoms that is furthest from the defect.", "bonds_and_near_distances_that_change_most_Å_from_0_to_-1": ["Si3–Ir1 2.308 → 2.285", "Si6–Si4 2.350 → 2.327", "Si5–Si4 2.353 → 2.330", "Si2–Ir1 2.308 → 2.285", "Si1–Ir1 2.308 → 2.285", "Si7–Si4 2.348 → 2.326"], "columns": "atom | place at x = 0, in Å from the defect's middle | move to x = 1, in Å | moments at x = 0 and 1, in μB", "nearest_atoms": ["Ir1 | 0.00 0.00 0.00 | 0.07 0.06 -0.07 | 0.27 0.00", "Si1 | -1.40 -1.40 -1.19 | 0.02 0.02 0.10 | 0.04 0.00", "Si2 | 1.18 -1.41 1.40 | -0.10 0.02 -0.02 | 0.05 0.00", "Si3 | -1.41 1.18 1.40 | 0.02 -0.10 -0.02 | 0.05 0.00", "Si4 | 1.35 1.34 -1.36 | 0.06 0.07 -0.06 | 0.14 0.00", "Si5 | 2.68 2.67 0.06 | 0.02 0.02 -0.02 | 0.02 0.00", "Si6 | -0.06 2.67 -2.68 | 0.02 0.02 -0.02 | 0.02 0.00", "Si7 | 2.68 -0.07 -2.69 | 0.02 0.02 -0.02 | 0.02 0.00"]}, "curves_in_HSE06": {"columns": "x | Q in u½Å | the cell's energy in eV above its own minimum, of Ir_Si(0) | of Ir_Si(-1). Brackets mark a point that the curve leaves out, as one charge's electrons are changing their state there or before it, and a dash one that wasn't obtained.", "points": ["-4.94 | -10.73 | (2.589) | –", "-4.32 | -9.38 | (1.890) | –", "-2.21 | -4.81 | (0.371) | –", "-0.98 | -2.13 | 0.132 | (0.506)", "0.00 | 0.00 | 0.000 | 0.163", "0.25 | 0.54 | 0.009 | 0.093", "0.50 | 1.09 | 0.036 | 0.042", "0.75 | 1.63 | 0.082 | 0.011", "1.00 | 2.17 | 0.146 | 0.000", "1.91 | 4.15 | 0.536 | 0.148", "2.83 | 6.13 | 1.177 | 0.608", "3.75 | 8.14 | 2.092 | 1.401", "4.73 | 10.27 | (3.360) | 2.592"]}, "host_crystal": {"primitive_cell_Å": ["0.0000 2.7221 -2.7221", "-2.7221 -2.7221 0.0000", "0.0000 2.7221 2.7221"], "supercell_matrix": [[-3, -6, -3], [-3, 0, 3], [-3, 0, -3]], "nearest_image_Å": 16.3, "means_over_directions_in_HSE06": {"optical_permittivity": 11.22, "static_permittivity": 11.2}, "masses_of_one_band_and_valley_in_HSE06": {"electron": {"density_of_states": 0.32, "harmonic_mean": 0.26}, "hole": {"density_of_states": 0.57, "harmonic_mean": 0.22}}}, "notes_on_the_results": {"notes_with_values_in_HSE06_unless_they_name_another_method": ["In r²SCAN the level lies outside the gap, so one of the two charges would give up its carrier to a band."]}, "run_times": ["HSE06 relaxation and search for lower electronic states in our DFT code, 3 runs (216 atoms): 35 to 43 s each on one H100.", "HSE06 in our DFT code: both charges' relaxations, the points of both curves, and the searches for lower electronic states (216 atoms): 705 s on one H100.", "HSE06 relaxation of the perfect supercell, and band edges in the primitive cell, in our DFT code (216 atoms): 14 s on one H100.", "HSE06 electron–phonon couplings with the band edges in our DFT code (216 atoms): 250 s on one H100.", "DD-r²SCAN in our DFT code: both charges' relaxations, the points of both curves, and the searches for lower electronic states (216 atoms): 1,503 s on one H100.", "DD-r²SCAN relaxation of the perfect supercell, and band edges in the primitive cell, in our DFT code (216 atoms): 26 s on one H200.", "HISS in our DFT code: both charges' relaxations, the points of both curves, and the searches for lower electronic states (216 atoms): 604 s on one H100.", "HISS relaxation of the perfect supercell, and band edges in the primitive cell, in our DFT code (216 atoms): 37 s on one H200.", "r²SCAN in our DFT code: both charges' relaxations, the points of both curves, and the searches for lower electronic states (216 atoms): 7,880 s on 32 vCPUs (Intel Xeon).", "r²SCAN relaxation of the perfect supercell, and band edges in the primitive cell, in our DFT code (216 atoms): 57 s on 32 vCPUs (AMD EPYC)."]}